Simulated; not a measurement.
{"formula": "Mg9V10O24", "space_group": "P-1", "property": "magnetic ground state among collinear orders", "method": {"name": "r²SCAN+U (U = 1 eV on V)", "program": "dft", "known_error": "On oxides and halides with a U in our tests, it told rightly whether a magnet has a net moment or is an antiferromagnet in 158 of 184, missed measured ordered moments by 0.3 μB on average, and gave an order to 10 of 11 that really have none. Its competing phases and elements may have used one too. Put on one zero, their energies agreed within 0.13 meV per atom in nine of ten, but about one magnetic run in fifty ended in another state."}, "notes": ["The moments are spins alone, and a site's is that within a sphere whose radius is about 0.4 of its atom's shortest bond.", "A label such as V1 counts that element's sites, in the structure's order.", "In our tests on oxides, the gap in r²SCAN with a U missed measured ones by 0.5 eV on average, and was about as often too wide as too narrow.", "With a U, an order of the d orbitals can distort a crystal far more than it really does."], "caution": "Some of these results are doubtful; see the notes after them.", "values": {"magnetic_order": "ferrimagnetic", "kind_of_order_is_decided_in_this_method": true, "net_moment_μB_per_formula_unit": 0.0, "site_moments_μB": {"V1": 1.49, "V2": -1.49, "V4": -1.5, "V3": -1.56, "V6": 1.5, "V5": 1.46}, "list_of_orders": [{"order": "spins opposed in none of the V4–V5 pairs at 2.86 Å, none of the V4–V6 pairs at 2.89 Å, none of the V2–V5 pairs at 2.99 Å, all of the V2–V6 pairs at 3.02 Å and none of the V3–V6 pairs at 3.07 Å", "energy_meV_per_magnetic_atom": -18.1}, {"order": "spins opposed in none of the V4–V5 pairs at 2.86 Å, none of the V4–V6 pairs at 2.89 Å, none of the V2–V5 pairs at 2.99 Å, all of the V2–V6 pairs at 3.02 Å and all of the V3–V6 pairs at 3.07 Å", "energy_meV_per_magnetic_atom": -17.7}, {"order": "spins opposed in none of the V4–V5 pairs at 2.86 Å, none of the V4–V6 pairs at 2.89 Å, all of the V2–V5 pairs at 2.99 Å, none of the V2–V6 pairs at 3.02 Å and none of the V3–V6 pairs at 3.07 Å", "energy_meV_per_magnetic_atom": -16.9}, {"order": "spins opposed in all of the V4–V5 pairs at 2.86 Å, none of the V4–V6 pairs at 2.89 Å, none of the V2–V5 pairs at 2.99 Å, all of the V2–V6 pairs at 3.02 Å and none of the V3–V6 pairs at 3.07 Å", "energy_meV_per_magnetic_atom": -11.1}, {"order": "the ground state's order (spins opposed in all of the V4–V5 pairs at 2.86 Å, all of the V4–V6 pairs at 2.89 Å, all of the V2–V5 pairs at 2.99 Å, all of the V2–V6 pairs at 3.02 Å and all of the V3–V6 pairs at 3.07 Å)", "energy_meV_per_magnetic_atom": -6.4}, {"order": "parallel spins", "energy_meV_per_magnetic_atom": 0}]}, "structure": {"cell": {"a": 5.892, "b": 5.907, "c": 15.024, "alpha": 89.11, "beta": 89.5, "gamma": 60.28}, "sites": [["Mg", "1a", 0, 0, 0], ["Mg", "1c", 0, 0.5, 0], ["Mg", "1d", 0.5, 0, 0], ["Mg", "2i", 0.1678, 0.6664, 0.5418], ["Mg", "2i", 0.1722, 0.6604, 0.7995], ["Mg", "2i", 0.4927, 0.0019, 0.8464], ["V", "1e", 0.5, 0.5, 0], ["V", "1f", 0.5, 0, 0.5], ["V", "2i", 0.1607, 0.6729, 0.1647], ["V", "2i", 0.1672, 0.1667, 0.6627], ["V", "2i", 0.3234, 0.835, 0.3376], ["V", "2i", 0.3262, 0.3466, 0.3373], ["O", "2i", 0.0019, 0.4702, 0.7473], ["O", "2i", 0.0085, 0.9808, 0.2569], ["O", "2i", 0.1604, 0.1708, 0.9158], ["O", "2i", 0.1714, 0.6626, 0.4107], ["O", "2i", 0.1777, 0.6641, 0.9301], ["O", "2i", 0.1929, 0.1593, 0.4179], ["O", "2i", 0.3342, 0.8313, 0.0842], ["O", "2i", 0.3382, 0.3307, 0.0798], ["O", "2i", 0.3394, 0.8537, 0.5844], ["O", "2i", 0.3498, 0.3097, 0.5879], ["O", "2i", 0.4641, 0.5144, 0.252], ["O", "2i", 0.4829, 0.0134, 0.2747]], "relaxed_in": "r²SCAN+U (U = 1 eV on V)", "starting_structure": "a calculated one from the Materials Project"}, "ground_state": {"method": "r²SCAN+U", "program": "dft", "energy_above_hull_meV_per_atom": 87}, "notes_on_the_results": {"notes": ["By their coarse meshes of k-points, the list's energies can be several meV off.", "The crystal's relaxation began in space group C2/m with 43 atoms in the primitive cell, and didn't keep that symmetry.", "Spins are parallel out to 2.88 Å, and opposed in all of the V4–V5 pairs at 2.90 Å and in all of the V4–V6 pairs at 2.90 Å.", "This is the lowest state found from 71 collinear starts. The list's distances and energies, per V, are from rougher runs with fewer k-points, on the structure relaxed from parallel spins. With the two compared states relaxed and with the full k-points, this state lies 24 meV per V below parallel spins. The order that is lowest in the list ends 3.0 meV per V above this one. The list leaves out further states, from −16.3 up.", "This order ends lower than in the list, after a relaxation that strains the crystal by up to 1.2% and shifts atoms by up to 0.08 Å.", "The electrons with a U may settle in several states, and this is the lowest that a search found in this cell. The orbitals with a U have less symmetry than the starting structure, and the atoms were free to follow. A run that starts from free atoms' orbitals, with high parallel spins, ends instead in another insulating state. That lies 2 meV per atom above the lowest state that a search of the orbitals finds, with both on a starting guess that a learned potential had relaxed and DFT hadn't."]}}